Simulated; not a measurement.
{"formula": "Hg", "space_group": "R-3m", "property": "plasma frequency and Fermi velocity", "method": {"name": "r²SCAN", "program": "The DFT code and BoltzTraP2 26.3.1", "known_error": "In our tests on 28 metals, its plasma frequencies missed the measured ones by 13% in the median and were mostly too high, most of all in the magnets Fe and FeSn, at 1.7 and 2.6 times the measured."}, "notes": ["BoltzTraP2 interpolated the bands from 826 irreducible k-points. The sums over the Fermi surface are at 300 K, without spin–orbit coupling. The plasma frequency is Drude's, unscreened. All electrons are taken to have one mean free path λ, which isn't calculated. Correlations that make electrons heavier are left out.", "The remaining notes are on the crystal's structure and ground state.", "A real form can lie above another if it is made at high pressure or temperature. DFT can also misrank two forms, as r²SCAN puts rutile above anatase, and hcp Co above bcc."], "caution": "The crystal's structure or ground state is in some doubt; see the notes after the results.", "structure": {"cell": {"a": 3.953, "c": 5.983}, "sites": [["Hg", "3a", 0, 0, 0]], "relaxed_in": "r²SCAN", "starting_structure": "a measured one from the Crystallography Open Database"}, "values": {"plasma_frequency_eV": 7.44, "rms_fermi_velocity_1e5_m_per_s": 14.0, "resistivity_times_mean_free_path_1e-16_ohm_m2": 12.7, "lowest_plasma_frequency_eV": 7.0, "highest_plasma_frequency_eV": 8.24, "resistivity_times_mean_free_path_along_best_axis_1e-16_ohm_m2": 10.7, "resistivity_times_mean_free_path_along_worst_axis_1e-16_ohm_m2": 14.0}, "ground_state": {"method": "r²SCAN", "program": "dft", "energy_above_hull_meV_per_atom": 6, "magnetic_order": "none"}, "notes_on_the_results": {"notes": ["The plasma frequency is 7.00 eV in the ab plane and 8.24 along c, with a root mean square of 7.44. On their own k-mesh, these sums have 0.29 states per eV and atom at the Fermi level.", "The resistivity times λ is 14.0 × 10⁻¹⁶ Ω m² in the ab plane and 10.7 along c, with a harmonic mean of 12.7.", "The remaining notes are on the crystal's structure and ground state.", "The crystal's relaxation moved far from the starting structure.", "Its volume ends 16% larger and its cell's a ends 14% longer than in the measured structure from which it began, which is beyond the usual error.", "The crystal lies 6 meV per atom above another structure of this formula, one from the Materials Project in space group I4/mmm."]}, "run_times": {"this_property": ["r²SCAN single point with band energies, 3 runs (1 atom, 2,048 k-points): from 5 s (bands at 319 k-points) to 6 s (bands at 826 k-points) on 4 vCPUs (AMD EPYC), summing to 16 s.", "BoltzTraP2, band interpolation and Boltzmann transport, 2 runs (1 atom, 2 bands): 5 s (319 irreducible k-points) and 7 s (826 irreducible k-points) on 4 vCPUs (AMD EPYC).", "Together these used 1.9 vCPU-minutes."]}}